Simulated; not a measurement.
{"formula": "Cs6CaS4", "space_group": "P6_3mc", "property": "Bader charges", "method": {"name": "r²SCAN+rVV10, with Bader's analysis of the density", "program": "our DFT code", "known_error": "In our tests on over 100 crystals, our DFT code's and VASP's mean charges of an element differed by 0.01 e in the median, and by about 0.3 e at most, in perchlorates, where our DFT code's match a calculation with all the electrons."}, "notes": ["A Bader charge is not an oxidation state: in a salt it's usually smaller, and in an alloy it also counts how the atoms share the space.", "Our own script averages the atoms' charges, and gives any maximum of the density on a bond between two like atoms of a non-metal or metalloid to those atoms.", "The remaining notes are on the crystal's structure and ground state.", "The gap in r²SCAN+rVV10 is typically 20 to 30% too narrow, by our tests."], "values": {"mean_charges_e": {"Cs": 0.76, "Ca": 1.46, "S": -1.5}, "mean_basin_volumes_Å3": {"Cs": 39.0, "Ca": 14.8, "S": 41.3}}, "structure": {"cell": {"a": 10.946, "c": 8.298}, "sites": [["Cs", "6c", 0.1455, 0.8545, 0], ["Cs", "6c", 0.4698, 0.5302, 0.3106], ["Ca", "2b", "1/3", "2/3", 0.7], ["S", "2b", "1/3", "2/3", 0.0263], ["S", "6c", 0.1961, 0.8039, 0.6002]], "relaxed_in": "r²SCAN+rVV10", "starting_structure": "a calculated one from the Alexandria database"}, "ground_state": {"method": "r²SCAN+rVV10", "program": "our DFT code", "energy_above_hull_meV_per_atom": 3, "magnetic_order": "none"}, "notes_on_the_results": {"notes": ["The basins leave out 4% of the cell, where the density is under 0.001 electrons per bohr³."]}, "run_times": {"this_property": ["Our DFT code, r²SCAN+rVV10 single point with Bader charges (22 atoms, 80 k-points): 26 s on 16 vCPUs (Intel Xeon)."]}}